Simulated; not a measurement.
{"formula": "K4La3CeTe8", "space_group": "R-3m", "property": "magnetic ground state among collinear orders", "method": {"name": "r²SCAN+rVV10", "program": "dft", "known_error": "On compounds of Ce, Yb and the actinides in our tests, it told rightly whether a magnet has a net moment or is an antiferromagnet in 29 of 41, and gave moments to 30 of 43 that have no magnetic order."}, "notes": ["The moments are spins alone, and a site's is that within a sphere whose radius is about 0.4 of its atom's shortest bond.", "The values with spin–orbit coupling rest on a further run, with no atom moved and the spins started along c. All the others leave it out. A small change in Ce's spin doesn't show that the coupling matters little.", "r²SCAN leaves the 4f electron of trivalent Ce at the Fermi level, which can make an insulator a metal. A partly filled 4f shell has several states in r²SCAN, and a calculation can end in one that is up to 0.1 eV per atom above the lowest.", "The moment on Ce is the spin alone, without the orbital moment, which opposes the spin and is usually larger."], "caution": "Some of these results are doubtful; see the notes after them.", "values": {"magnetic_order": "ferromagnetic", "kind_of_order_is_decided_in_this_method": false, "net_moment_μB_per_formula_unit": 1.0, "magnetisation_T": 0.019, "site_moments_μB": {"Ce": 1.04}, "with_spin_orbit": {"sizes_of_spin_moments_μB": {"Ce": 1.03}, "net_spin_moment_μB_per_formula_unit": 0.99}, "without_it_on_the_same_k_points": {"sizes_of_spin_moments_μB": {"Ce": 1.04}, "net_spin_moment_μB_per_formula_unit": 1.0}, "list_of_orders": [{"order": "spins opposed in 2/3 of the Ce–Ce pairs at 9.35 Å and 2/3 at 9.71 Å", "energy_meV_per_magnetic_atom": -0.1}, {"order": "spins opposed in 2/3 of the Ce–Ce pairs at 9.35 Å and 1/3 at 9.71 Å", "energy_meV_per_magnetic_atom": -0.1}, {"order": "spins opposed in none of the Ce–Ce pairs at 9.35 Å and all at 9.71 Å", "energy_meV_per_magnetic_atom": 0.0}, {"order": "parallel spins", "energy_meV_per_magnetic_atom": 0}]}, "structure": {"cell": {"a": 9.352, "c": 24.218}, "sites": [["K", "3a", 0, 0, 0], ["K", "9e", 0.5, 0, 0], ["La", "9d", 0.5, 0, 0.5], ["Ce", "3b", 0, 0, 0.5], ["Te", "6c", 0, 0, 0.2403], ["Te", "18h", 0.1656, 0.8344, 0.5733]], "relaxed_in": "r²SCAN+rVV10", "starting_structure": "a calculated one from the Alexandria database"}, "ground_state": {"method": "r²SCAN+rVV10", "program": "dft", "energy_above_hull_meV_per_atom": 0}, "notes_on_the_results": {"notes": ["By their coarse meshes of k-points, the list's energies can be several meV off.", "The magnetic order is undecided, since the lowest states are too close to rank with confidence. One of them has opposed spins and no net moment, and the values are for another. The spins lie 9.4 Å or more apart and hardly couple, so they would be paramagnetic at all but the lowest temperatures.", "No state is clearly lower than this one, of those found from five collinear starts. The list's distances and energies, per Ce, are from rougher runs with fewer k-points, on the structure relaxed from parallel spins. With the full k-points, and relaxed only where that promised a gain, the best other state lies 0.2 meV per Ce lower. That is so slight that parallel spins are shown by convention. The list leaves out the state without moments, which lies at +715.", "Beside the open 4f shell of trivalent Ce, the gap in r²SCAN+rVV10 usually opens at the 4f levels, and one of this size was typically a third of HSE06's in our tests."]}}